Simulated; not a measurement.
{"series": "Ions by the loss of X from HfCpX, in the gas", "what_changes": "the ligand X", "about": "These values are gathered from the members' own records, and the series may have further members that aren't given here. A pair of members is compared in the methods that have both. The methods disagree on it if two put it in opposite orders, each by more than any stated margin, and it's otherwise too close to tell if one is within that margin. Signs are counted likewise. A percentage is null where the mean size is within the margin. Agreement between methods doesn't show that they're right.", "quantities": [{"quantity": "the threshold at 0 K of dissociative attachment, with the electron on what is lost, in eV", "methods_and_checks": ["A threshold is the least energy that an electron has to bring for the parts at rest, with no barrier or resonance calculated, and a negative one means that the step gives out energy. Single points in PySCF, in a triple-zeta basis with diffuse functions (quadruple zeta for CCSD(T)), on ωB97X-D3(BJ) structures, with a shared spin–orbit shift and, unless the value is vertical, zero-point energy. A member may never have been made. Each ion has the lowest form that any start reached. Other isomers weren't searched for, and may lie lower. Thresholds of attachment aren't checked against measurements."], "members": [{"member": "e⁻ + HfCp2 → HfCp + Cp⁻ (X = Cp)", "note": "The singlet of HfCp2 lies too close to its triplet to be sure of its spin. In the reference determinant of B2GP-PLYP-D3(BJ), HfCp is a mixture of spins (⟨S²⟩ is 1.14, against 0.75 for a pure doublet), which makes B2GP-PLYP-D3(BJ) less sure.", "ωB97M-V": 2.73, "PBE0-D3(BJ)": 2.91, "r²SCAN-D4": 2.96, "B2GP-PLYP-D3(BJ)": 2.94}, {"member": "e⁻ + HfCpH → HfCp + H⁻ (X = H)", "note": "The methods disagree on the spin of HfCpH: the triplet is lower in r²SCAN-D4, by up to 0.05 eV. The relaxed HfCpH is taken as the singlet in every method. In ωB97M-V, HfCpH is a mixture of spins (⟨S²⟩ is 0.52, against 0.00 for a pure singlet), and no energy is corrected for that. Its own record has more doubts.", "ωB97M-V": 2.34, "PBE0-D3(BJ)": 2.42, "r²SCAN-D4": 2.42, "B2GP-PLYP-D3(BJ)": 2.52, "CCSD(T)": 2.22}, {"member": "e⁻ + HfCpMe → HfCp + CH3⁻ (X = Me)", "note": "In ωB97M-V, HfCpMe is a mixture of spins (⟨S²⟩ is 0.41, against 0.00 for a pure singlet), and no energy is corrected for that. In the reference determinant of CCSD(T), HfCp is a mixture of spins (⟨S²⟩ is 0.97, against 0.75 for a pure doublet), which makes CCSD(T) and B2GP-PLYP-D3(BJ) less sure.", "ωB97M-V": 3.08, "PBE0-D3(BJ)": 3.14, "r²SCAN-D4": 3.13, "B2GP-PLYP-D3(BJ)": 3.13, "CCSD(T)": 2.89}, {"member": "e⁻ + HfCpF → HfCp + F⁻ (X = F)", "note": "In ωB97M-V, HfCpF is a mixture of spins (⟨S²⟩ is 0.41, against 0.00 for a pure singlet), and no energy is corrected for that. In the reference determinant of CCSD(T), HfCp is a mixture of spins (⟨S²⟩ is 0.97, against 0.75 for a pure doublet), which makes CCSD(T) and B2GP-PLYP-D3(BJ) less sure.", "ωB97M-V": 3.6, "PBE0-D3(BJ)": 3.6, "r²SCAN-D4": 3.74, "B2GP-PLYP-D3(BJ)": 3.6, "CCSD(T)": 3.45}, {"member": "e⁻ + HfCpCl → HfCp + Cl⁻ (X = Cl)", "note": "The methods disagree on the spin of HfCpCl: the triplet is lower in r²SCAN-D4, by up to 0.03 eV. The relaxed HfCpCl is taken as the singlet in every method. In ωB97M-V, HfCpCl is a mixture of spins (⟨S²⟩ is 0.45, against 0.00 for a pure singlet), and no energy is corrected for that. Its own record has more doubts.", "ωB97M-V": 1.92, "PBE0-D3(BJ)": 1.95, "r²SCAN-D4": 2.01, "B2GP-PLYP-D3(BJ)": 2.01, "CCSD(T)": 1.8}, {"member": "e⁻ + HfCpBr → HfCp + Br⁻ (X = Br)", "note": "The methods disagree on the spin of HfCpBr: the triplet is lower in r²SCAN-D4, by up to 0.04 eV. The relaxed HfCpBr is taken as the singlet in every method. In ωB97M-V, HfCpBr is a mixture of spins (⟨S²⟩ is 0.48, against 0.00 for a pure singlet), and no energy is corrected for that. Its own record has more doubts.", "ωB97M-V": 1.52, "PBE0-D3(BJ)": 1.56, "r²SCAN-D4": 1.6, "B2GP-PLYP-D3(BJ)": 1.65, "CCSD(T)": 1.39}, {"member": "e⁻ + HfCp(NH2) → HfCp + NH2⁻ (X = NH2, amido)", "note": "In ωB97M-V, HfCp(NH2) is a mixture of spins (⟨S²⟩ is 0.29, against 0.00 for a pure singlet), and no energy is corrected for that. In the reference determinant of CCSD(T), HfCp is a mixture of spins (⟨S²⟩ is 0.97, against 0.75 for a pure doublet), which makes CCSD(T) and B2GP-PLYP-D3(BJ) less sure.", "ωB97M-V": 3.85, "PBE0-D3(BJ)": 3.87, "r²SCAN-D4": 3.88, "B2GP-PLYP-D3(BJ)": 3.88, "CCSD(T)": 3.66}, {"member": "e⁻ + HfCp(NMe2) → HfCp + NMe2⁻ (X = NMe2, dimethylamido)", "note": "In ωB97M-V, HfCp(NMe2) is a mixture of spins (⟨S²⟩ is 0.33, against 0.00 for a pure singlet), and no energy is corrected for that. In the reference determinant of CCSD(T), HfCp is a mixture of spins (⟨S²⟩ is 0.97, against 0.75 for a pure doublet), which makes CCSD(T) and B2GP-PLYP-D3(BJ) less sure.", "ωB97M-V": 3.39, "PBE0-D3(BJ)": 3.37, "r²SCAN-D4": 3.36, "B2GP-PLYP-D3(BJ)": 3.51, "CCSD(T)": 3.31}, {"member": "e⁻ + HfCp(OH) → HfCp + OH⁻ (X = OH, hydroxo)", "note": "In ωB97M-V, HfCp(OH) is a mixture of spins (⟨S²⟩ is 0.31, against 0.00 for a pure singlet), and no energy is corrected for that. In the reference determinant of CCSD(T), HfCp is a mixture of spins (⟨S²⟩ is 0.97, against 0.75 for a pure doublet), which makes CCSD(T) and B2GP-PLYP-D3(BJ) less sure.", "ωB97M-V": 4.05, "PBE0-D3(BJ)": 4.03, "r²SCAN-D4": 4.1, "B2GP-PLYP-D3(BJ)": 4.05, "CCSD(T)": 3.86}, {"member": "e⁻ + HfCp(OMe) → HfCp + OCH3⁻ (X = OMe, methoxo)", "note": "In ωB97M-V, HfCp(OMe) is a mixture of spins (⟨S²⟩ is 0.26, against 0.00 for a pure singlet), and no energy is corrected for that. In the reference determinant of CCSD(T), HfCp is a mixture of spins (⟨S²⟩ is 0.97, against 0.75 for a pure doublet), which makes CCSD(T) and B2GP-PLYP-D3(BJ) less sure.", "ωB97M-V": 3.8, "PBE0-D3(BJ)": 3.73, "r²SCAN-D4": 3.77, "B2GP-PLYP-D3(BJ)": 3.89, "CCSD(T)": 3.7}], "agreement": {"margin": 0.05, "all methods": {"on_each_member's_sign": {"agree": 10, "disagree": 0}, "on_each_pair's_order": {"agree": 43, "disagree": 0, "too_close_to_tell": 2}}, "PBE0-D3(BJ) against ωB97M-V": {"on_each_member's_sign": {"agree": 10, "disagree": 0}, "on_each_pair's_order": {"agree": 44, "disagree": 0, "too_close_to_tell": 1}, "mean_difference": 0.03, "mean_absolute_difference_as_percent_of_the_mean_size": 1.7, "mean_absolute_difference_in_changes_between_members_as_percent_of_their_mean_size": 7.5}, "r²SCAN-D4 against ωB97M-V": {"on_each_member's_sign": {"agree": 10, "disagree": 0}, "on_each_pair's_order": {"agree": 43, "disagree": 0, "too_close_to_tell": 2}, "mean_difference": 0.069, "mean_absolute_difference_as_percent_of_the_mean_size": 2.7, "mean_absolute_difference_in_changes_between_members_as_percent_of_their_mean_size": 8.5}, "B2GP-PLYP-D3(BJ) against ωB97M-V": {"on_each_member's_sign": {"agree": 10, "disagree": 0}, "on_each_pair's_order": {"agree": 44, "disagree": 0, "too_close_to_tell": 1}, "mean_difference": 0.09, "mean_absolute_difference_as_percent_of_the_mean_size": 3.0, "mean_absolute_difference_in_changes_between_members_as_percent_of_their_mean_size": 8.3}, "CCSD(T) against ωB97M-V": {"on_each_member's_sign": {"agree": 9, "disagree": 0}, "on_each_pair's_order": {"agree": 35, "disagree": 0, "too_close_to_tell": 1}, "mean_difference": -0.141, "mean_absolute_difference_as_percent_of_the_mean_size": 4.6, "mean_absolute_difference_in_changes_between_members_as_percent_of_their_mean_size": 4.5}}}, {"quantity": "the threshold at 0 K of dissociative ionisation, in eV", "methods_and_checks": ["A threshold is the least energy that an electron has to bring for the parts at rest, with no barrier or resonance calculated, and a negative one means that the step gives out energy. Single points in PySCF, in a triple-zeta basis with diffuse functions (quadruple zeta for CCSD(T)), on ωB97X-D3(BJ) structures, with a shared spin–orbit shift and, unless the value is vertical, zero-point energy. A member may never have been made. Each ion has the lowest form that any start reached. Other isomers weren't searched for, and may lie lower. The check that follows covers only the members that are marked as within it. On 16 measured thresholds of dissociative ionisation (of halomethanes, three hydrides and three carbonyls), ωB97M-V is off by a mean of 0.25 eV (2.1%), which passes the limit of 3% that was set beforehand, as do its trends."], "members": [{"member": "e⁻ + HfCp2 → HfCp⁺ + Cp + 2 e⁻ (X = Cp)", "note": "The methods disagree on the spin of HfCp⁺: the triplet is lower in PBE0-D3(BJ) and r²SCAN-D4, by up to 0.08 eV. The relaxed HfCp⁺ is taken as the singlet in every method. The singlet of HfCp2 lies too close to its triplet to be sure of its spin. Its own record has more doubts.", "ωB97M-V": 10.48, "PBE0-D3(BJ)": 10.55, "r²SCAN-D4": 10.55, "B2GP-PLYP-D3(BJ)": 10.71}, {"member": "e⁻ + HfCpH → HfCp⁺ + H + 2 e⁻ (X = H)", "note": "The methods disagree on the spin of HfCpH: the triplet is lower in r²SCAN-D4, by up to 0.05 eV. The relaxed HfCpH is taken as the singlet in every method. The methods disagree on the spin of HfCp⁺: the triplet is lower in PBE0-D3(BJ) and r²SCAN-D4, by up to 0.08 eV. The relaxed HfCp⁺ is taken as the singlet in every method. Its own record has more doubts.", "ωB97M-V": 9.07, "PBE0-D3(BJ)": 8.91, "r²SCAN-D4": 9.0, "B2GP-PLYP-D3(BJ)": 8.96, "CCSD(T)": 9.1}, {"member": "e⁻ + HfCpMe → HfCp⁺ + CH3 + 2 e⁻ (X = Me)", "note": "The methods disagree on the spin of HfCp⁺: the triplet is lower in PBE0-D3(BJ) and r²SCAN-D4, by up to 0.08 eV. The relaxed HfCp⁺ is taken as the singlet in every method. In ωB97M-V, HfCpMe is a mixture of spins (⟨S²⟩ is 0.41, against 0.00 for a pure singlet), and no energy is corrected for that. Its own record has more doubts.", "ωB97M-V": 9.11, "PBE0-D3(BJ)": 8.97, "r²SCAN-D4": 8.9, "B2GP-PLYP-D3(BJ)": 9.02, "CCSD(T)": 9.11}, {"member": "e⁻ + HfCpF → HfCp⁺ + F + 2 e⁻ (X = F)", "note": "The methods disagree on the spin of HfCp⁺: the triplet is lower in PBE0-D3(BJ) and r²SCAN-D4, by up to 0.08 eV. The relaxed HfCp⁺ is taken as the singlet in every method. In ωB97M-V, HfCpF is a mixture of spins (⟨S²⟩ is 0.41, against 0.00 for a pure singlet), and no energy is corrected for that. Its own record has more doubts.", "ωB97M-V": 12.9, "PBE0-D3(BJ)": 12.73, "r²SCAN-D4": 12.92, "B2GP-PLYP-D3(BJ)": 12.89, "CCSD(T)": 12.96}, {"member": "e⁻ + HfCpCl → HfCp⁺ + Cl + 2 e⁻ (X = Cl)", "note": "The methods disagree on the spin of HfCpCl: the triplet is lower in r²SCAN-D4, by up to 0.03 eV. The relaxed HfCpCl is taken as the singlet in every method. The methods disagree on the spin of HfCp⁺: the triplet is lower in PBE0-D3(BJ) and r²SCAN-D4, by up to 0.08 eV. The relaxed HfCp⁺ is taken as the singlet in every method. Its own record has more doubts.", "ωB97M-V": 11.48, "PBE0-D3(BJ)": 11.37, "r²SCAN-D4": 11.48, "B2GP-PLYP-D3(BJ)": 11.45, "CCSD(T)": 11.48}, {"member": "e⁻ + HfCpBr → HfCp⁺ + Br + 2 e⁻ (X = Br)", "note": "The methods disagree on the spin of HfCpBr: the triplet is lower in r²SCAN-D4, by up to 0.04 eV. The relaxed HfCpBr is taken as the singlet in every method. The methods disagree on the spin of HfCp⁺: the triplet is lower in PBE0-D3(BJ) and r²SCAN-D4, by up to 0.08 eV. The relaxed HfCp⁺ is taken as the singlet in every method. Its own record has more doubts.", "ωB97M-V": 10.72, "PBE0-D3(BJ)": 10.72, "r²SCAN-D4": 10.83, "B2GP-PLYP-D3(BJ)": 10.82, "CCSD(T)": 10.81}, {"member": "e⁻ + HfCp(NH2) → HfCp⁺ + NH2 + 2 e⁻ (X = NH2, amido)", "note": "The methods disagree on the spin of HfCp⁺: the triplet is lower in PBE0-D3(BJ) and r²SCAN-D4, by up to 0.08 eV. The relaxed HfCp⁺ is taken as the singlet in every method. In ωB97M-V, HfCp(NH2) is a mixture of spins (⟨S²⟩ is 0.29, against 0.00 for a pure singlet), and no energy is corrected for that. Its own record has more doubts.", "ωB97M-V": 10.49, "PBE0-D3(BJ)": 10.32, "r²SCAN-D4": 10.31, "B2GP-PLYP-D3(BJ)": 10.46, "CCSD(T)": 10.54}, {"member": "e⁻ + HfCp(NMe2) → HfCp⁺ + NMe2 + 2 e⁻ (X = NMe2, dimethylamido)", "note": "The methods disagree on the spin of HfCp⁺: the triplet is lower in PBE0-D3(BJ) and r²SCAN-D4, by up to 0.08 eV. The relaxed HfCp⁺ is taken as the singlet in every method. In ωB97M-V, HfCp(NMe2) is a mixture of spins (⟨S²⟩ is 0.33, against 0.00 for a pure singlet), and no energy is corrected for that. Its own record has more doubts.", "ωB97M-V": 9.82, "PBE0-D3(BJ)": 9.67, "r²SCAN-D4": 9.66, "B2GP-PLYP-D3(BJ)": 9.9, "CCSD(T)": 9.99}, {"member": "e⁻ + HfCp(OH) → HfCp⁺ + OH + 2 e⁻ (X = OH, hydroxo)", "note": "The methods disagree on the spin of HfCp⁺: the triplet is lower in PBE0-D3(BJ) and r²SCAN-D4, by up to 0.08 eV. The relaxed HfCp⁺ is taken as the singlet in every method. In ωB97M-V, HfCp(OH) is a mixture of spins (⟨S²⟩ is 0.31, against 0.00 for a pure singlet), and no energy is corrected for that. Its own record has more doubts.", "ωB97M-V": 11.72, "PBE0-D3(BJ)": 11.52, "r²SCAN-D4": 11.61, "B2GP-PLYP-D3(BJ)": 11.72, "CCSD(T)": 11.81}, {"member": "e⁻ + HfCp(OMe) → HfCp⁺ + OCH3 + 2 e⁻ (X = OMe, methoxo)", "note": "The methods disagree on the spin of HfCp⁺: the triplet is lower in PBE0-D3(BJ) and r²SCAN-D4, by up to 0.08 eV. The relaxed HfCp⁺ is taken as the singlet in every method. In ωB97M-V, HfCp(OMe) is a mixture of spins (⟨S²⟩ is 0.26, against 0.00 for a pure singlet), and no energy is corrected for that. Its own record has more doubts.", "ωB97M-V": 11.23, "PBE0-D3(BJ)": 11.01, "r²SCAN-D4": 11.05, "B2GP-PLYP-D3(BJ)": 11.32, "CCSD(T)": 11.41}], "agreement": {"margin": 0.05, "all methods": {"on_each_member's_sign": {"agree": 10, "disagree": 0}, "on_each_pair's_order": {"agree": 43, "disagree": 1, "too_close_to_tell": 1}}, "PBE0-D3(BJ) against ωB97M-V": {"on_each_member's_sign": {"agree": 10, "disagree": 0}, "on_each_pair's_order": {"agree": 43, "disagree": 0, "too_close_to_tell": 2}, "mean_difference": -0.125, "mean_absolute_difference_as_percent_of_the_mean_size": 1.3, "mean_absolute_difference_in_changes_between_members_as_percent_of_their_mean_size": 6.9}, "r²SCAN-D4 against ωB97M-V": {"on_each_member's_sign": {"agree": 10, "disagree": 0}, "on_each_pair's_order": {"agree": 43, "disagree": 0, "too_close_to_tell": 2}, "mean_difference": -0.071, "mean_absolute_difference_as_percent_of_the_mean_size": 1.0, "mean_absolute_difference_in_changes_between_members_as_percent_of_their_mean_size": 9.7}, "B2GP-PLYP-D3(BJ) against ωB97M-V": {"on_each_member's_sign": {"agree": 10, "disagree": 0}, "on_each_pair's_order": {"agree": 43, "disagree": 0, "too_close_to_tell": 2}, "mean_difference": 0.023, "mean_absolute_difference_as_percent_of_the_mean_size": 0.7, "mean_absolute_difference_in_changes_between_members_as_percent_of_their_mean_size": 8.4}, "CCSD(T) against ωB97M-V": {"on_each_member's_sign": {"agree": 9, "disagree": 0}, "on_each_pair's_order": {"agree": 35, "disagree": 0, "too_close_to_tell": 1}, "mean_difference": 0.0744, "mean_absolute_difference_as_percent_of_the_mean_size": 0.7, "mean_absolute_difference_in_changes_between_members_as_percent_of_their_mean_size": 5.1}}}, {"quantity": "the threshold at 0 K of dissociative attachment, with the electron on what remains, in eV", "methods_and_checks": ["A threshold is the least energy that an electron has to bring for the parts at rest, with no barrier or resonance calculated, and a negative one means that the step gives out energy. Single points in PySCF, in a triple-zeta basis with diffuse functions (quadruple zeta for CCSD(T)), on ωB97X-D3(BJ) structures, with a shared spin–orbit shift and, unless the value is vertical, zero-point energy. A member may never have been made. Each ion has the lowest form that any start reached. Other isomers weren't searched for, and may lie lower. Thresholds of attachment aren't checked against measurements."], "members": [{"member": "e⁻ + HfCp2 → HfCp⁻ + Cp (X = Cp)", "note": "The singlet of HfCp2 lies too close to its triplet to be sure of its spin. In the reference determinant of B2GP-PLYP-D3(BJ), HfCp⁻ is a mixture of spins (⟨S²⟩ is 2.36, against 2.00 for a pure triplet), which makes B2GP-PLYP-D3(BJ) less sure.", "ωB97M-V": 4.28, "PBE0-D3(BJ)": 4.15, "r²SCAN-D4": 4.12, "B2GP-PLYP-D3(BJ)": 4.48}, {"member": "e⁻ + HfCpH → HfCp⁻ + H (X = H)", "note": "The methods disagree on the spin of HfCpH: the triplet is lower in r²SCAN-D4, by up to 0.05 eV. The relaxed HfCpH is taken as the singlet in every method. In ωB97M-V, HfCpH is a mixture of spins (⟨S²⟩ is 0.52, against 0.00 for a pure singlet), and no energy is corrected for that. Its own record has more doubts.", "ωB97M-V": 2.87, "PBE0-D3(BJ)": 2.52, "r²SCAN-D4": 2.56, "B2GP-PLYP-D3(BJ)": 2.74, "CCSD(T)": 2.55}, {"member": "e⁻ + HfCpMe → HfCp⁻ + CH3 (X = Me)", "note": "ωB97M-V is 0.35 eV from CCSD(T) for this value, so the main value is unsure. In ωB97M-V, HfCpMe is a mixture of spins (⟨S²⟩ is 0.41, against 0.00 for a pure singlet), and no energy is corrected for that. Its own record has more doubts.", "ωB97M-V": 2.91, "PBE0-D3(BJ)": 2.58, "r²SCAN-D4": 2.46, "B2GP-PLYP-D3(BJ)": 2.79, "CCSD(T)": 2.55}, {"member": "e⁻ + HfCpF → HfCp⁻ + F (X = F)", "note": "In ωB97M-V, HfCpF is a mixture of spins (⟨S²⟩ is 0.41, against 0.00 for a pure singlet), and no energy is corrected for that. In the reference determinant of CCSD(T), HfCp⁻ is a mixture of spins (⟨S²⟩ is 2.22, against 2.00 for a pure triplet), which makes CCSD(T) and B2GP-PLYP-D3(BJ) less sure.", "ωB97M-V": 6.7, "PBE0-D3(BJ)": 6.33, "r²SCAN-D4": 6.49, "B2GP-PLYP-D3(BJ)": 6.66, "CCSD(T)": 6.4}, {"member": "e⁻ + HfCpCl → HfCp⁻ + Cl (X = Cl)", "note": "The methods disagree on the spin of HfCpCl: the triplet is lower in r²SCAN-D4, by up to 0.03 eV. The relaxed HfCpCl is taken as the singlet in every method. In ωB97M-V, HfCpCl is a mixture of spins (⟨S²⟩ is 0.45, against 0.00 for a pure singlet), and no energy is corrected for that. Its own record has more doubts.", "ωB97M-V": 5.28, "PBE0-D3(BJ)": 4.98, "r²SCAN-D4": 5.04, "B2GP-PLYP-D3(BJ)": 5.23, "CCSD(T)": 4.93}, {"member": "e⁻ + HfCpBr → HfCp⁻ + Br (X = Br)", "note": "The methods disagree on the spin of HfCpBr: the triplet is lower in r²SCAN-D4, by up to 0.04 eV. The relaxed HfCpBr is taken as the singlet in every method. In ωB97M-V, HfCpBr is a mixture of spins (⟨S²⟩ is 0.48, against 0.00 for a pure singlet), and no energy is corrected for that. Its own record has more doubts.", "ωB97M-V": 4.52, "PBE0-D3(BJ)": 4.33, "r²SCAN-D4": 4.39, "B2GP-PLYP-D3(BJ)": 4.59, "CCSD(T)": 4.26}, {"member": "e⁻ + HfCp(NH2) → HfCp⁻ + NH2 (X = NH2, amido)", "note": "In ωB97M-V, HfCp(NH2) is a mixture of spins (⟨S²⟩ is 0.29, against 0.00 for a pure singlet), and no energy is corrected for that. In the reference determinant of CCSD(T), HfCp⁻ is a mixture of spins (⟨S²⟩ is 2.22, against 2.00 for a pure triplet), which makes CCSD(T) and B2GP-PLYP-D3(BJ) less sure.", "ωB97M-V": 4.29, "PBE0-D3(BJ)": 3.92, "r²SCAN-D4": 3.88, "B2GP-PLYP-D3(BJ)": 4.24, "CCSD(T)": 3.99}, {"member": "e⁻ + HfCp(NMe2) → HfCp⁻ + NMe2 (X = NMe2, dimethylamido)", "note": "In ωB97M-V, HfCp(NMe2) is a mixture of spins (⟨S²⟩ is 0.33, against 0.00 for a pure singlet), and no energy is corrected for that. In the reference determinant of CCSD(T), HfCp⁻ is a mixture of spins (⟨S²⟩ is 2.22, against 2.00 for a pure triplet), which makes CCSD(T) and B2GP-PLYP-D3(BJ) less sure.", "ωB97M-V": 3.63, "PBE0-D3(BJ)": 3.28, "r²SCAN-D4": 3.22, "B2GP-PLYP-D3(BJ)": 3.68, "CCSD(T)": 3.43}, {"member": "e⁻ + HfCp(OH) → HfCp⁻ + OH (X = OH, hydroxo)", "note": "In ωB97M-V, HfCp(OH) is a mixture of spins (⟨S²⟩ is 0.31, against 0.00 for a pure singlet), and no energy is corrected for that. In the reference determinant of CCSD(T), HfCp⁻ is a mixture of spins (⟨S²⟩ is 2.22, against 2.00 for a pure triplet), which makes CCSD(T) and B2GP-PLYP-D3(BJ) less sure.", "ωB97M-V": 5.52, "PBE0-D3(BJ)": 5.12, "r²SCAN-D4": 5.17, "B2GP-PLYP-D3(BJ)": 5.49, "CCSD(T)": 5.25}, {"member": "e⁻ + HfCp(OMe) → HfCp⁻ + OCH3 (X = OMe, methoxo)", "note": "In ωB97M-V, HfCp(OMe) is a mixture of spins (⟨S²⟩ is 0.26, against 0.00 for a pure singlet), and no energy is corrected for that. In the reference determinant of CCSD(T), HfCp⁻ is a mixture of spins (⟨S²⟩ is 2.22, against 2.00 for a pure triplet), which makes CCSD(T) and B2GP-PLYP-D3(BJ) less sure.", "ωB97M-V": 5.03, "PBE0-D3(BJ)": 4.61, "r²SCAN-D4": 4.62, "B2GP-PLYP-D3(BJ)": 5.09, "CCSD(T)": 4.85}], "agreement": {"margin": 0.05, "all methods": {"on_each_member's_sign": {"agree": 10, "disagree": 0}, "on_each_pair's_order": {"agree": 43, "disagree": 1, "too_close_to_tell": 1}}, "PBE0-D3(BJ) against ωB97M-V": {"on_each_member's_sign": {"agree": 10, "disagree": 0}, "on_each_pair's_order": {"agree": 43, "disagree": 0, "too_close_to_tell": 2}, "mean_difference": -0.321, "mean_absolute_difference_as_percent_of_the_mean_size": 7.1, "mean_absolute_difference_in_changes_between_members_as_percent_of_their_mean_size": 7.2}, "r²SCAN-D4 against ωB97M-V": {"on_each_member's_sign": {"agree": 10, "disagree": 0}, "on_each_pair's_order": {"agree": 43, "disagree": 0, "too_close_to_tell": 2}, "mean_difference": -0.308, "mean_absolute_difference_as_percent_of_the_mean_size": 6.8, "mean_absolute_difference_in_changes_between_members_as_percent_of_their_mean_size": 9.7}, "B2GP-PLYP-D3(BJ) against ωB97M-V": {"on_each_member's_sign": {"agree": 10, "disagree": 0}, "on_each_pair's_order": {"agree": 43, "disagree": 0, "too_close_to_tell": 2}, "mean_difference": -0.004, "mean_absolute_difference_as_percent_of_the_mean_size": 1.8, "mean_absolute_difference_in_changes_between_members_as_percent_of_their_mean_size": 8.1}, "CCSD(T) against ωB97M-V": {"on_each_member's_sign": {"agree": 9, "disagree": 0}, "on_each_pair's_order": {"agree": 35, "disagree": 0, "too_close_to_tell": 1}, "mean_difference": -0.282, "mean_absolute_difference_as_percent_of_the_mean_size": 6.2, "mean_absolute_difference_in_changes_between_members_as_percent_of_their_mean_size": 4.9}}}]}